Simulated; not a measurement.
{"formula": "MgFeTi4O10", "space_group": "Amm2", "property": "altermagnetism and spin splitting", "method": {"name": "r²SCAN+U (U = 2.5 eV on Fe and 1.4 eV on Ti)", "program": "dft", "known_error": "Its classing of a given order agreed with a second analysis for all 137 antiferromagnets in our tests, so it is as sure as the calculated order and structure."}, "notes": ["These values belong to the calculated collinear order, which may well not be the real one, and another order would have others.", "The remaining notes are on the crystal's structure and ground state.", "In our tests on oxides, the gap in r²SCAN with a U missed measured ones by 0.5 eV on average, and was about as often too wide as too narrow.", "r²SCAN+U can choose the wrong magnetic order, or give one to a crystal that really has none."], "structure": {"cell": {"a": 10.076, "b": 3.738, "c": 9.78}, "sites": [["Mg", "2a", 0, 0, 0], ["Fe", "2b", 0.5, 0, 0.3873], ["Ti", "4c", 0.1814, 0, 0.3276], ["Ti", "4c", 0.3149, 0, 0.0607], ["O", "2a", 0, 0, 0.4122], ["O", "2b", 0.5, 0, 0.9891], ["O", "4c", 0.1363, 0, 0.1487], ["O", "4c", 0.1868, 0, 0.8817], ["O", "4c", 0.3074, 0, 0.5085], ["O", "4c", 0.3605, 0, 0.241]], "relaxed_in": "r²SCAN+U (U = 2.5 eV on Fe and 1.4 eV on Ti)", "starting_structure": "a calculated one from the Materials Project"}, "values": {"is_altermagnet": false, "largest_spin_moment_within_a_sphere_μB": 3.4}, "ground_state": {"method": "r²SCAN+U", "program": "dft", "energy_above_hull_meV_per_atom": 1, "magnetic_order": "antiferromagnetic"}, "notes_on_the_results": {"notes": ["In the calculated order, spins are opposed in all of the Fe–Fe pairs at 3.74 Å and in half at 5.24 Å. The real crystal's pattern can be another.", "It isn't an altermagnet, since a translation takes one spin's atoms to the other's, which makes the two spins' bands the same at every k-point. None of the orders that were searched is one."]}}